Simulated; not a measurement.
{"formula": "Mn7F16", "space_group": "R-3", "property": "orbital make-up of the electronic states", "method": {"name": "r²SCAN+U (U = 1.7 eV on Mn), with Löwdin's projections of the states", "program": "our DFT code", "known_error": "In our tests on eleven compounds of Cr to Ni, VASP's U, which acts on other orbitals than our DFT code's, gave the d states 1 to 9 points more of the valence edge, in one made the lowest empty state another band's, and moved the d states' centre up by up to 0.4 eV and the anion's p down by up to 0.6 in the five where those were compared, while another choice of orbitals often changes a share by 10 to 60% of itself."}, "notes": ["Our DFT code projects the states on free atoms' orbitals, made orthogonal by Löwdin's method, and our own script averages over energy, so counts and shares are approximate.", "A shell's centre is the mean energy of the middle 80% of its filled states, over all its element's atoms, and its marks are the means around their 10% and 90% points. Its count includes its share of the bonds, so a formally empty shell has one too.", "What a shell has below the lowest energy that is counted, as in the 2s bands of N, O and F, is left out, so its count can be short.", "Energies are from the valence-band top, and states are counted down to −12 eV. A shell may have gaps between its marks, so its centre is a mean and needn't be a level. Weight in a distant band can pull a mark far out, and the centre too.", "The U lowers the filled states of the shell that it acts on and raises the empty ones, so these figures depend on its size.", "The shares of the highest filled and the lowest empty state are means over any states that are degenerate with them. Those within 0.3 eV can differ, since a flatter band nearby can outweigh that state.", "The rest of the states lies in shells that aren't named, such as most elements' outer s, or in no orbital, as between the atoms. Most metals' empty p shells aren't projected on, so their neighbours' counts and shares take in part of that weight.", "The remaining notes are on the crystal's structure and ground state.", "In our tests on five chlorides and bromides, the gap in r²SCAN with a U was up to 1.5 eV too narrow. We have tested no fluoride, whose gap may be several eV too narrow.", "r²SCAN+U can choose the wrong magnetic order, or give one to a crystal that really has none."], "structure": {"cell": {"a": 6.472, "c": 25.952}, "sites": [["Mn", "3a", 0, 0, 0], ["Mn", "18f", 0.0033, 0.3665, 0.887], ["F", "6c", 0, 0, 0.2366], ["F", "6c", 0, 0, 0.4289], ["F", "18f", 0.0173, 0.2798, 0.1379], ["F", "18f", 0.009, 0.2365, 0.9582]], "relaxed_in": "r²SCAN+U (U = 1.7 eV on Mn)", "starting_structure": "a calculated one from the Materials Project"}, "values": {"filled_shells": {"Mn 3d": {"electrons_per_atom": 5.0, "centre_eV": -2.24, "lower_mark_eV": -5.8, "upper_mark_eV": -0.4}, "F 2p": {"electrons_per_atom": 5.7, "centre_eV": -4.32, "lower_mark_eV": -6.0, "upper_mark_eV": -2.5}}, "shares_within_0.3_eV_of_the_valence_band_top_percent": {"Mn 3d": 68, "F 2p": 30, "the rest": 2}, "shares_within_0.3_eV_of_the_conduction_band_bottom_percent": {"Mn 3d": 59, "F 2p": 38, "the rest": 4}, "shares_of_the_highest_filled_state_percent": {"Mn 3d": 66, "F 2p": 32, "the rest": 1}, "shares_of_the_lowest_empty_state_percent": {"Mn 3d": 59, "F 2p": 37, "the rest": 4}}, "ground_state": {"method": "r²SCAN+U", "program": "our DFT code", "energy_above_hull_meV_per_atom": 30, "magnetic_order": "antiferromagnetic"}, "run_times": {"this_property": ["Our DFT code, r²SCAN+U single point with density of states (46 atoms, 36 k-points, 378-point k-mesh for the density of states, spin-polarised): 5.3 min on 16 vCPUs (AMD EPYC)."]}}